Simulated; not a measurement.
{"formula": "NaGaPo2", "space_group": "I4/mcm", "property": "relaxed structure and formation energy", "method": {"name": "r²SCAN+rVV10", "program": "our DFT code", "known_error": "On compounds with a large volume per atom in our tests, it missed measured formation enthalpies by 0.06 eV per atom and volumes by 1.7% on average."}, "notes": ["A learned potential took the relaxation's first steps, and DFT finished it. No distortion of lower symmetry was looked for, except any that an order of spins or orbitals brings, so the crystal may be unstable against one.", "The values with spin–orbit coupling rest on a further run, with no atom moved. All the others leave it out. In our tests on six compounds, our DFT code and VASP differed by 0.01 eV per atom on average in the coupling's effect on the formation energy.", "The hull is built from a list of measured and predicted phases of these elements, in the same method. Most of those were relaxed by a learned potential and then loosely by DFT, which in a few left the potential's cell as it was.", "Without spin–orbit coupling, which lowers free atoms of Tl, Pb, Bi and Po, the cohesive energy is too high.", "The density takes Po's mass number as 209.", "Rough estimates, from structures that learned potentials relaxed, put some other structures of this formula higher, and DFT didn't calculate them.", "Nearly all the compounds of Po from which the hull is built are copies of like elements' compounds, so a missing competing phase is likelier than usual.", "Polonium has no stable isotope, so this crystal is radioactive."], "caution": "Some of these results are doubtful; see the notes after them.", "structure": {"cell": {"a": 8.357, "c": 6.978}, "sites": [["Na", "4a", 0, 0, 0.25], ["Ga", "4b", 0, 0.5, 0.25], ["Po", "8h", 0.1798, 0.6798, 0]], "relaxed_in": "r²SCAN+rVV10", "before_relaxation": {"source": "a guess, made by putting other elements into another crystal's structure, with its cell estimated from like compounds, by learned potentials and a fit to DFT's volumes", "space_group": "I4/mcm", "cell": {"a": 8.432, "c": 7.038}, "sites": [["Na", "4a", 0, 0, 0.25], ["Ga", "4b", 0, 0.5, 0.25], ["Po", "8h", 0.1775, 0.6775, 0]]}}, "values": {"formation_energy_eV_per_atom": -0.514, "energy_above_hull_meV_per_atom": 0, "cohesive_energy_eV_per_atom": 2.78, "band_gap_eV": 0.0, "states_at_fermi_level_per_eV_per_atom": 0.011, "unenhanced_sommerfeld_coefficient_mJ_per_K2_per_mol_of_atoms": 0.03, "density_g_per_cm3": 6.96, "volume_Å3_per_atom": 30.46, "magnetic_order": "none", "formation_energy_with_spin_orbit_eV_per_atom": -0.439, "band_gap_with_spin_orbit_eV": 0.0, "states_at_fermi_level_with_spin_orbit_per_eV_per_atom": 0.06, "dimensions_of_bonding": 3, "is_polar": false, "nearest_neighbours_Å": {"Ga–Po": 2.75, "Na–Na": 3.49}, "neighbours": {"Na": "2 Na at 3.49 Å and 8 Po at 3.53 Å", "Ga": "4 Po at 2.75 Å [tetrahedron, angles 101 to 114°]", "Po": "2 Ga at 2.75 Å (79° apart) and 4 Na at 3.53 Å"}, "shortest_distances_of_other_pairs_Å": {"Ga–Ga": 3.49, "Po–Po": 3.86}, "lowest_mixture_of_other_formulas": [{"formula": "NaGa3Po5", "space_group": "R32", "share_of_atoms": 0.75, "formation_energy_eV_per_atom": -0.367, "structure_is_by_analogy": true}, {"formula": "Na2Po", "space_group": "Fm-3m", "share_of_atoms": 0.25, "formation_energy_eV_per_atom": -0.943, "structure_is_by_analogy": true}], "energy_above_that_mixture_meV_per_atom": -3}, "notes_on_the_results": {"notes": ["The states at the Fermi level are averaged over about 0.1 eV. The mesh of k-points doesn't resolve so few, so they and the Sommerfeld coefficient are only rough.", "The formation energy is relative to bcc Na, α-Ga and simple cubic Po.", "The relaxed crystal is itself among the listed phases, one built by analogy with a form of NaGaTe₂.", "No moments survive from a start with parallel spins.", "Any gap is under 0.05 eV, as the valence and conduction bands touch or nearly do. They are at most 0.02 eV apart.", "With spin–orbit coupling it has no gap, as the valence and conduction bands overlap by at least 0.37 eV.", "Its bands, in r²SCAN+rVV10, touch or overlap only slightly, and that functional can close a real gap."]}, "run_times": {"relaxation_and_ground_state": ["The learned potential PET-MAD, first guess at the structure, which DFT may not use (8 atoms): 12 s on 4 vCPUs (Intel Xeon).", "Our DFT code, r²SCAN+rVV10 single point (8 atoms, 45 k-points, spin-polarised): 32 s on 4 vCPUs (AMD EPYC).", "Our DFT code, r²SCAN+rVV10 relaxation, 3 runs (8 atoms): from 24 s (7×7×7 k-mesh, 6 steps) to 43 s (5×5×5 k-mesh, 13 steps) on 16 vCPUs (AMD EPYC), summing to 1.7 min.", "Our DFT code, r²SCAN+rVV10 single point with band energies, 3 runs (8 atoms, 5×5×5 k-mesh): from 13 s (bands at 20 k-points) to 19 s (bands at 61 k-points) on 4 vCPUs (AMD EPYC), summing to 45 s.", "Our DFT code, r²SCAN+rVV10 single point with band energies (8 atoms, 5×5×5 k-mesh, bands at 311 k-points): 28 s on 16 vCPUs (Intel Xeon).", "Our DFT code, r²SCAN+rVV10 single point with density of states (8 atoms, 5×5×5 k-mesh, 10×10×10 k-mesh for the density of states): 16 s on 16 vCPUs (Intel Xeon).", "Our DFT code, r²SCAN+rVV10+SOC single point with density of states (8 atoms, 5×5×5 k-mesh, 10×10×10 k-mesh for the density of states): 2.4 min on 16 vCPUs (Intel Xeon).", "Our DFT code, r²SCAN+rVV10+SOC single point with band energies (8 atoms, 5×5×5 k-mesh, bands at 9 k-points): 53 s on 16 vCPUs (Intel Xeon).", "Together these used 97 vCPU-minutes."]}}